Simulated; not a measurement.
{"what": "The passage of one Ti atom through monolayer 1T-ZrS₂ with no defect.", "series": ["Metals through monolayer 1T-ZrS₂ with no defect (the metal changes)", "Ti through openings in monolayer 1T-ZrS₂ (the opening changes)", "Ti through sheets with no defect (the sheet changes)"], "method": "Plane-wave PAW DFT in our DFT code, with a smooth cutoff about 360 eV, Gaussian smearing of 0.01 eV, a dipole correction and a search for lower electronic states at each minimum and top. Structures, and every value that names no other method, are from r²SCAN+rVV10 on Γ alone, at its own lattice constant. The values of HSE06+rVV10, rev-vdW-DF2, RPBE are single points at those structures, and not their own minima or saddles. HSE06's rVV10 has our DFT code's own fitted damping. RPBE has no dispersion. Each value under energies includes the change that r²SCAN+rVV10 gave on a Γ-centred 3×3 k-mesh. The periodic cell is neutral, with one guest, and the sheet free-standing, with no substrate, metal film or field. Energies are static, with no zero-point or thermal terms, and with collinear spin and no spin–orbit coupling.", "search": "The learned potential PET-MAD-S 1.6 proposed the structures: it dropped the atom on up to ten spots of each face (or of one, where they're alike) and put it at 16 random places in the sheet, all within 2.4 Å of the cell's middle, and relaxed 11 ways through, of which 2 had their minima relaxed in DFT. The minima and tops given here were then relaxed in r²SCAN+rVV10, with every atom free and the cell fixed, the tops by a climbing elastic band. The atom was also dropped on any of the usual sites that those lacked in r²SCAN+rVV10 itself. The path is the lowest over all those hops, which may be joined through copies by symmetry. Hops that looked far lower than the highest weren't climbed. No path was tried on which the atom stays behind in place of one of the sheet's, so a lower route may exist.", "lab_check": "The barriers are unchecked, as we found no measured one for a metal's passage through a known opening. Against related measurements, mostly on supported sheets or bulk crystals, r²SCAN+rVV10 missed two of our marks. Taking a top under the free atom's energy plus 0.3 eV as passable, it gave 4 of 5 reported outcomes (3 of them inferred with DFT's help), but not the only one that was blocked, Au at bilayer silica. For K on graphene it gave a binding 46% (0.46 eV) stronger, and a height just over 7% lower, than those on graphite, against marks of 25% and 7%. It met our marks on 6 bond lengths in graphene's holes (1.2% off on average; 4 are EXAFS fits of N-doped carbon powders) and on adatoms' sites and magnetism (5 of 6 right, but not Co's site).", "known_errors": "The search can miss a lower path or minimum. A second one, with other random starts and twice the effort, moved 5 of 58 random cases' barriers by over 0.1 eV: one down by 0.4 eV (53%), and four up by 8 to 14%. Another learned potential led DFT to a barrier over 0.1 eV lower in 2 of 27 (by 4 to 5%), and to such a deeper minimum in 1 of 28 (by 7% of its binding). Cells about twice as large moved 10 barriers by 0.05 eV on average (1.5% of their mean, but 45% of the smallest), and their binding energies by up to 7%, though the cases that depend most on the k-mesh weren't among them. In 4 cases VASP, on the same structures, differed by up to 0.02 eV in the barrier (at most 8%) and up to 0.13 eV in the binding energy (29% of that one).", "definitions": "A minimum counts if the guest has pulled none of the sheet's atoms from its place, or else only where no other was found. A landing is the lowest such one that an atom dropped from that side relaxed into, which can lie within the sheet, or at which the proposed paths stopped at over 1.9 Å from the middle on that side, if the way from there has the same top. A barrier is the path's top over that landing, so it leaves out the energy to get away again afterwards. The binding energy is the free atom's and the empty sheet's, less that of the deepest minimum that counts, which needn't lie on the path. A height is over the sheet's middle plane, as that lies about the atom. The solid metal is hcp Ti.", "doubts": ["Some of these results are doubtful; see the notes after them."], "empty_sheet": {"cell": "Zr16S32", "unstrained_lattice_constant_A": 3.678, "faces_are_alike": true, "widest_straight_channel_radius_to_the_nuclei_A": 1.21, "cell_moment_muB": {"r²SCAN+rVV10": 0.0, "HSE06+rVV10": 0.0, "rev-vdW-DF2": 0.0, "RPBE": 0.0}, "highest_filled_and_lowest_empty_level_from_the_upper_vacuum_eV": {"r²SCAN+rVV10": [-6.78, -5.27], "HSE06+rVV10": [-7.12, -5.12]}}, "free_atom_moment_muB": {"r²SCAN+rVV10": 4.0, "HSE06+rVV10": 2.0, "rev-vdW-DF2": 3.47, "RPBE": 3.67}, "outcome": "In r²SCAN+rVV10 the cell's moment is 2 μB at the upper landing and 0 at the top, so the barrier assumes that the spin changes freely on the way.", "energies": {"barrier_from_above_eV": {"r²SCAN+rVV10": 2.89, "HSE06+rVV10": 2.87, "rev-vdW-DF2": 2.46, "RPBE": 2.48}, "binding_energy_eV": {"r²SCAN+rVV10": 4.59, "HSE06+rVV10": 4.24, "rev-vdW-DF2": 5.17, "RPBE": 4.59}, "top_over_the_free_atom_eV": {"r²SCAN+rVV10": -1.7, "HSE06+rVV10": -1.37, "rev-vdW-DF2": -2.71, "RPBE": -2.11}, "deepest_minimum_over_the_solid_metal_eV": {"r²SCAN+rVV10": 0.28}, "top_over_the_solid_metal_eV": {"r²SCAN+rVV10": 3.17}}, "agreement": {"barrier_from_above": "The 4 functionals span 0.43 eV (15% of r²SCAN+rVV10's value), and agree on the sign.", "binding_energy": "The 4 functionals span 0.93 eV (20% of r²SCAN+rVV10's value), and agree on the sign.", "top_over_the_free_atom": "The 4 functionals span 1.34 eV (79% of r²SCAN+rVV10's value), and agree on the sign."}, "rates": {"about": "log₁₀ of the passages a second of an atom at the upper landing, by Arrhenius's law with an assumed, and not calculated, attempt frequency of 10¹³ per second. It leaves out getting away on the far side, and the atom's leaving by easier ways.", "at_100_C": {"r²SCAN+rVV10": -26.0, "HSE06+rVV10": -25.8, "rev-vdW-DF2": -20.2, "RPBE": -20.5, "spread_in_decades": 5.8}, "at_400_C": {"r²SCAN+rVV10": -8.6, "HSE06+rVV10": -8.5, "rev-vdW-DF2": -5.4, "RPBE": -5.6, "spread_in_decades": 3.2}}, "landing_from_above": {"height_A": 2.33, "nearest_neighbours_A": {"S": [2.32, 2.32, 2.32], "Zr": [3.15, 3.24, 3.24]}, "guest_hirshfeld_moment_muB": 1.3, "guest_bader_charge_e": 1.39, "largest_move_of_a_sheet_atom_A": 0.1, "cell_moment_muB": {"r²SCAN+rVV10": 2.0, "HSE06+rVV10": 2.0, "rev-vdW-DF2": 2.0, "RPBE": 2.0}, "highest_filled_and_lowest_empty_level_from_the_upper_vacuum_eV": {"r²SCAN+rVV10": [-4.94, -4.77], "HSE06+rVV10": [-5.04, -4.61]}}, "top_of_the_path": {"height_A": 0.55, "nearest_neighbours_A": {"S": [2.33, 2.35, 2.4, 2.48], "Zr": [2.7, 2.71, 3.05]}, "guest_hirshfeld_moment_muB": 0.07, "guest_bader_charge_e": 1.43, "sheet_bonds_opened": ["S–Zr from 2.57 to 4.26 Å", "S–Zr from 2.57 to 4.01 Å"], "largest_move_of_a_sheet_atom_A": 1.16, "cell_moment_muB": {"r²SCAN+rVV10": 0.0, "HSE06+rVV10": 0.0, "rev-vdW-DF2": 0.0, "RPBE": 0.0}, "highest_filled_and_lowest_empty_level_from_the_upper_vacuum_eV": {"r²SCAN+rVV10": [-5.35, -5.16], "HSE06+rVV10": [-5.42, -5.01]}, "energy_of_bending_the_sheet_alone_eV": 4.09}, "path": {"about": "From above to below, in r²SCAN+rVV10, without the finer mesh. Energies count from the landing from above, and the images' include the smearing's entropy.", "steps": [{"minimum_eV": 0.0, "height_A": 2.33, "nearest_neighbours_A": {"S": [2.32, 2.32, 2.32], "Zr": [3.15, 3.24, 3.24]}}, {"hop": "not climbed, as it looked far lower than the highest"}, {"minimum_eV": 0.3, "height_A": 1.45, "nearest_neighbours_A": {"S": [2.29, 2.29, 2.29, 2.67], "Zr": [2.93, 2.93, 2.93]}}, {"hop": "climbed", "top_eV": 2.69, "images_height_A": [1.45, 1.35, 0.55, 0.33, 0.29, -0.18, -0.5, -1.19, -1.45], "images_eV": [0.3, 0.79, 2.71, 2.53, 2.3, 2.55, 2.42, 1.84, 0.3], "images_cell_moment_muB": [0, 0, 0, 0, 0, 0, 0, 0, 0], "its_dips_relaxed": [{"minimum_eV": 2.28, "height_A": 0.36, "nearest_neighbours_A": {"S": [2.29, 2.31, 2.36, 2.38], "Zr": [2.78, 2.91, 3.35, 3.36]}}]}, {"minimum_eV": 0.3, "height_A": -1.45, "nearest_neighbours_A": {"S": [2.29, 2.29, 2.29, 2.67], "Zr": [2.93, 2.93, 2.93]}}, {"hop": "not climbed, as it looked far lower than the highest"}, {"minimum_eV": 0.0, "height_A": -2.33, "nearest_neighbours_A": {"S": [2.32, 2.32, 2.32], "Zr": [3.15, 3.24, 3.24]}}]}, "structures": {"about": "Cartesian positions in Å, from r²SCAN+rVV10, of the guest and of 24 of the sheet's atoms about its way.", "cell": [[14.714, 0.0, 0.0], [-7.357, 12.742, 0.0], [0.0, 0.0, 17.0]], "empty": ["Zr -0.92 1.59 0.00", "S 0.92 0.53 1.44", "S -0.92 -0.53 -1.44", "Zr -2.76 4.78 0.00", "S -0.92 3.72 1.44", "S -2.76 2.65 -1.44", "Zr 0.92 -1.59 0.00", "S 2.76 -2.65 1.44", "S 0.92 -3.72 -1.44", "Zr 2.76 1.59 0.00", "S 4.60 0.53 1.44", "S 2.76 -0.53 -1.44", "Zr 0.92 4.78 0.00", "S 2.76 3.72 1.44", "S 0.92 2.65 -1.44", "Zr 4.60 -1.59 0.00", "S -4.60 -2.65 1.44", "Zr -4.60 1.59 0.00", "S -2.76 0.53 1.44", "S -4.60 -0.53 -1.44", "Zr -0.92 -4.78 0.00", "Zr -2.76 -1.59 0.00", "S -0.92 -2.65 1.44", "S -2.76 -3.72 -1.44"], "landing_from_above": ["Ti -0.90 -0.54 2.31", "Zr -0.92 1.63 -0.10", "S 0.96 0.57 1.49", "S -0.90 -0.54 -1.47", "Zr -2.76 4.80 0.01", "S -0.92 3.68 1.44", "S -2.77 2.67 -1.46", "Zr 0.93 -1.60 -0.03", "S 2.74 -2.64 1.45", "S 0.95 -3.73 -1.48", "Zr 2.78 1.59 -0.04", "S 4.58 0.53 1.46", "S 2.79 -0.55 -1.48", "Zr 0.93 4.78 0.02", "S 2.75 3.71 1.46", "S 0.93 2.67 -1.48", "Zr 4.58 -1.59 -0.02", "S -4.57 -2.63 1.44", "Zr -4.65 1.62 -0.04", "S -2.78 0.54 1.48", "S -4.61 -0.53 -1.46", "Zr -0.91 -4.79 -0.04", "Zr -2.79 -1.61 -0.09", "S -0.94 -2.71 1.49", "S -2.76 -3.74 -1.47"], "top_of_the_path": ["Ti -0.42 -0.11 0.46", "Zr -1.31 2.03 -0.93", "S 1.21 0.35 2.07", "S -0.98 -0.38 -1.81", "Zr -2.87 4.89 -0.15", "S -1.04 3.53 1.08", "S -3.29 2.96 -1.96", "Zr 1.41 -2.06 0.94", "S 3.28 -3.01 2.03", "S 1.07 -3.59 -1.06", "Zr 2.82 1.52 0.43", "S 4.75 0.50 1.69", "S 2.52 -0.70 -0.84", "Zr 0.90 4.74 -0.07", "S 2.66 3.80 1.58", "S 1.11 2.49 -1.35", "Zr 4.76 -1.66 0.21", "S -4.52 -2.57 1.21", "Zr -4.69 1.67 -0.26", "S -2.65 0.67 0.89", "S -4.81 -0.45 -1.75", "Zr -0.90 -4.77 0.00", "Zr -2.91 -1.55 -0.52", "S -1.10 -2.34 1.28", "S -2.69 -3.81 -1.62"]}, "notes_on_the_results": {"doubts": ["The finer k-mesh moved r²SCAN+rVV10's binding energy from 4.95 to 4.59 eV, so it probably depends on the cell's size too. On that mesh the guest leaves a band partly filled, which at this coverage costs an energy that a lone atom wouldn't pay."]}, "run_times": ["relaxation with r²SCAN+rVV10 in our DFT code (3 atoms): 7 s on 8 vCPUs (AMD EPYC).", "starting structures, relaxed by the learned potential PET-MAD-S 1.6 (48 atoms): 31 s on 4 vCPUs (AMD EPYC).", "r²SCAN+rVV10 relaxations in our DFT code, with searches for lower electronic states, 9 runs (48 to 49 atoms): 28 to 432 s each on 16 vCPUs (AMD EPYC, Intel Xeon).", "a search for resting places and paths, by the learned potential PET-MAD-S 1.6 (49 atoms): 794 s on 8 vCPUs (AMD EPYC).", "r²SCAN+rVV10 climbing elastic band in our DFT code, with a search for lower electronic states at its top, 2 runs (49 atoms): 624 to 688 s each on 16 vCPUs (AMD EPYC).", "single points in our DFT code, with searches for lower electronic states, by r²SCAN+rVV10, rev-vdW-DF2, RPBE, 4 runs (1 to 49 atoms): 172 to 751 s each on 16 vCPUs (AMD EPYC).", "HSE06+rVV10 single point in our DFT code, started from r²SCAN+rVV10's, with searches for lower electronic states, 3 runs (48 to 49 atoms): 17 to 50 s each on one H200.", "single points in our DFT code, with searches for lower electronic states, by r²SCAN+rVV10 (48 atoms): 41 s on 16 vCPUs (AMD EPYC).", "HSE06+rVV10 single point in our DFT code, started from r²SCAN+rVV10's, with searches for lower electronic states (1 atoms): 19 s on one H100.", "r²SCAN+rVV10 single points of the free atom in our DFT code, from 2 starts of its spin, with searches for lower electronic states (1 atoms): 223 s on 8 vCPUs (Intel Xeon).", "rev-vdW-DF2 single points of the free atom in our DFT code, from 2 starts of its spin, with searches for lower electronic states (1 atoms): 129 s on 8 vCPUs (Intel Xeon).", "RPBE single points of the free atom in our DFT code, from 2 starts of its spin, with searches for lower electronic states (1 atoms): 143 s on 8 vCPUs (Intel Xeon).", "HSE06+rVV10 single points of the free atom in our DFT code, from 2 starts of its spin, with searches for lower electronic states (1 atoms): 151 s on 8 vCPUs (AMD EPYC).", "r²SCAN+rVV10 relaxation of the solid metal in our DFT code (2 atoms): 10 s on 8 vCPUs (AMD EPYC)."]}